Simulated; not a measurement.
{"material": "amorphous Fe₇₃B₁₅Ta₁₂", "nominal_atomic_percent": {"B": 15.0, "Fe": 73.0, "Ta": 12.0}, "how_its_cells_were_made": "The learned potential PET-OMat-S 1.0 cooled 4 melts of about 100 atoms (starting temperature 3700 to 4100 K) at 100 to 110 K/ps, with its pressure corrected to DFT's, to 45% of their starting temperature, and then to 300 K in a few ps. VASP, in r²SCAN at one k-point, with collinear spin from a ferromagnetic start, then relaxed each glass's atoms and volume at 0 K. So fast a quench leaves more disorder than a real glass has, and the composition may really crystallise or unmix.", "cell": "Number 2 of 4. One cell's values scatter about the glass's.", "atoms_in_the_cell": {"B": 16, "Fe": 75, "Ta": 12}, "structure": {"method": "A learned potential's quench, relaxed in r²SCAN by VASP.", "cubic_cell_side_angstrom": 10.585, "positions_angstrom": {"B": [[8.06, 6.94, 6.39], [0.02, 5.19, 2.49], [8.45, 9.88, 6.45], [7.61, 9.89, 1.77], [2.04, 1.29, 2.2], [1.88, 5.11, 10.32], [0.51, 8.7, 7.85], [6.81, 1.89, 10.52], [7.08, 4.57, 5.14], [2.79, 4.5, 6.86], [9.24, 1.59, 3.56], [4.71, 0.49, 3.74], [5.82, 10.06, 8.54], [0.82, 0.99, 5.93], [9.35, 5.32, 10.17], [10.47, 10.47, 0.79]], "Fe": [[3.2, 1.92, 3.84], [0.17, 1.69, 9.84], [9.18, 1.16, 5.81], [1.96, 0.25, 0.3], [2.98, 1.94, 9.2], [10.44, 1.67, 1.72], [3.03, 5.91, 8.39], [4.04, 3.83, 2.54], [4.02, 8.99, 0.89], [1.11, 8.77, 4.2], [0.1, 7.16, 6.09], [2.3, 8.62, 9.4], [7.85, 2.89, 4.35], [9.16, 3.6, 2.54], [2.07, 2.78, 0.7], [7.56, 1.51, 1.99], [8.83, 6.02, 1.64], [9.65, 10.52, 8.12], [5.11, 7.78, 2.98], [0.86, 0.75, 3.85], [3.04, 6.79, 0.07], [0.58, 4.64, 6.59], [0.01, 9.72, 6.03], [8.75, 3.65, 6.58], [5.42, 1.69, 8.78], [6.77, 3.79, 8.94], [5.73, 9.97, 2.37], [6.51, 6.8, 4.95], [0.17, 4.23, 0.55], [2.24, 5.18, 1.82], [6.71, 8.66, 6.81], [6.74, 5.26, 6.98], [6.63, 2.67, 6.47], [9.14, 8.21, 7.65], [6.74, 0.38, 6.94], [9.15, 8.67, 1.1], [6.21, 10.49, 0.01], [10.55, 2.92, 4.81], [7.06, 7.05, 8.51], [8.65, 0.44, 0.17], [4.91, 1.27, 5.63], [10.55, 9.18, 9.83], [9.85, 3.83, 8.85], [8.54, 3.14, 0.26], [4.87, 8.24, 9.16], [3.88, 5.93, 3.8], [3.96, 10.43, 9.51], [10.12, 7.48, 3.04], [9.51, 10.12, 2.97], [5.75, 2.31, 3.42], [3.37, 8.09, 4.75], [2.31, 8.34, 6.94], [4.8, 5.99, 1.36], [9.02, 5.73, 7.78], [4.31, 9.87, 7.1], [1.73, 3.8, 8.72], [1.2, 6.05, 3.98], [7.63, 8.04, 3.01], [6.14, 3.44, 1.14], [8.78, 8.4, 5.02], [1.05, 9.11, 1.7], [2.36, 4.18, 4.67], [7.24, 5.36, 0.05], [7.73, 9.35, 9.19], [0.51, 6.76, 0.83], [5.29, 9.36, 4.85], [2.67, 10.43, 5.37], [3.09, 10.02, 2.91], [5.29, 5.86, 9.3], [0.09, 2.25, 7.38], [2.4, 6.25, 5.97], [2.62, 7.53, 2.43], [8.92, 7.23, 9.95], [1.22, 3.28, 2.84], [4.53, 3.85, 7.82]], "Ta": [[4.04, 4.04, 10.36], [8.19, 1.79, 8.53], [7.33, 0.17, 4.32], [2.63, 2.3, 6.47], [4.75, 6.96, 6.79], [9.14, 5.51, 4.65], [4.83, 4.06, 5.21], [6.58, 7.82, 0.64], [0.62, 6.52, 8.82], [6.62, 5.18, 2.94], [4.38, 1.34, 1.24], [1.67, 0.11, 8.04]]}}, "density": {"method": "The volume that VASP's r²SCAN gave after the learned potential's quench.", "known_error": "Against 31 measured amorphous metals it was 3% high on average, and its root-mean-square error in a change was 9%.", "g_per_cm3": 9.15}}